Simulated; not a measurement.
{"guest": "P", "face": "Nb(110)", "about": "P on the face and between the atoms under it. That bears on whether it gathers at the face of a growing film of Nb, or is buried in it.", "coverage": "1 P atom in the cell, or 1.6 on each nm²", "method": "Plane-wave PAW DFT in VASP 6.6.1, with its usual datasets at 450 eV. rev-vdW-DF2 made the structures, from the proposals of the learned potential PET-MAD. RPBE, BEEF-vdW and r²SCAN+rVV10 are single points on those, with all lengths scaled to each one's own lattice. The face is an ideal one, in a small cell with no other defect, and energies are electronic unless they say otherwise. The slab is Nb48, 11.6 Å thick with its lowest 16 atoms held, in a cell of 0.61 nm² by 25.1 Å. Its k-mesh is 3×3 for structures and 4×4 shifted for energies, which are extrapolated from a Gaussian smearing of 0.2 eV, and have a dipole correction. The slab's runs have no spin, and each state was tested for a magnet from one start in rev-vdW-DF2. Against rev-vdW-DF2's, lengths are +1.2% in RPBE, +0.8% in BEEF-vdW, +0.1% in r²SCAN+rVV10. A depth is measured from the surface that a ball of radius 4 Å traces as it rolls over the film's nuclei. An atom is on the face where that is negative, shallow down to 2.15 Å, and deep from there to 4.3 Å.", "search": "PET-MAD relaxed 48 starts of the atom, on the face and under it, and found 5 minima that leave the other atoms on their sites. DFT relaxed the lowest few of each zone, and also started in up to three shallow holes where PET-MAD has no minimum. A zone's state is the lowest that ended there. Any structure in which whole planes of the film had slid was set aside, even if lower, since these values are for the unfaulted film. PET-MAD then tried 12 bands between near minima, and 48 pushes of the atom. A top is the highest saddle that DFT converged on the lowest route that was found between two states, and was followed down on both sides. A route may begin at any site on the face whose depth is less than −0.8 Å, since moves along the face are taken to be easier. A lower state or route may exist, and a hop this near the face needn't have the bulk's barrier. Last, as a test, each buried state with a film atom over 0.6 Å off its clean site was shaken at random, by about 0.08 Å an atom, and relaxed again. One such shake can miss an unstable state.", "known_errors": ["Our check against measurements, mostly quoted ones, had only lone atoms in pure metals, with no halogen and only two on a lattice site. It added the interstitials' zero-point energies. For the deepest H's energy against the enthalpy of solution in the bulk, in 14 cases (H), rev-vdW-DF2 was off by a mean 0.11 eV (24% of their mean size), and by 21% in the changes between them, which met our mark. The first figure is 42% in RPBE, 52% in BEEF-vdW and 23% in r²SCAN+rVV10. For the face's state against the deepest, beside the enthalpy of segregation, in 15 cases (C, S, Si and H), rev-vdW-DF2 was off by a mean 0.29 eV (23% of their mean size), and by 56% in the changes between them, which missed our mark. The first figure is 25% in RPBE, 25% in BEEF-vdW and 30% in r²SCAN+rVV10. Those on a lattice site were off by 0.70 eV (50%) and 0.75 eV (79%), against measurements that we had marked beforehand as weak.", "For the barriers against measured ones, most of which are of diffusion in the bulk and were set beside the inner hop's, in 15 cases (C, H, N and O), rev-vdW-DF2 was off by a mean 0.24 eV (18% of their mean size), and by 34% in the changes between them, which missed our mark. The first figure is 17% in RPBE, 19% in BEEF-vdW and 19% in r²SCAN+rVV10.", "In random samples, the differences between a case's states and tops moved by a mean 0.01 eV (1% of their mean size) and at most 0.10 eV, in 174 cases, with two more k-points each way in rev-vdW-DF2. Lone atoms' formation energies then moved by a mean 0.01 eV (1% of their mean size) and at most 0.14 eV, in 171 cases. The Bader charges' grid wasn't tested.", "Our DFT code, a second code with its own datasets, differed on the energies between states and tops by a mean 0.02 eV (1% of their mean size) and at most 0.14 eV, in 122 cases, and in r²SCAN+rVV10 by a mean 0.02 eV (1% of their mean size) and at most 0.15 eV, in 122 cases. It didn't repeat the formation energies.", "On lattice sites, a larger slab moved those differences in rev-vdW-DF2 by a mean 0.11 eV (13% of their mean size) and at most 0.53 eV, in 18 cases, and the formation energies by a mean 0.09 eV (5% of their mean size) and at most 0.59 eV, in 20 cases.", "Between the atoms, a larger slab moved those differences in rev-vdW-DF2 by a mean 0.08 eV (4% of their mean size) and at most 0.37 eV, in 9 cases, and the formation energies by a mean 0.05 eV (4% of their mean size) and at most 0.20 eV, in 9 cases.", "With three times the starts, on the same potential, 1 of 119 states and 1 of 15 tops were new or over 0.05 eV lower."], "states": {"on the face": {"formation_energy_eV": {"from": "PH3 less 3/2 H2, in the gas", "rev-vdW-DF2": -2.25, "RPBE": -1.9, "BEEF-vdW": -2.17, "r²SCAN+rVV10": -2.35, "range": "0.45 eV, 21% of their mean size", "signs": "agree"}, "in_rev-vdW-DF2": {"depth_Å": -2.08, "height_over_the_clean_face's_outermost_atoms_Å": 1.68, "nearest_neighbours_Å": {"Nb": [2.43, 2.43, 2.76, 2.77]}, "bader_charge_e": -1.0, "largest_move_of_a_film_atom_Å": 0.13, "strain_energy_of_the_film_without_its_guests_on_the_structures_mesh_eV": 0.16, "wavenumbers_cm-1": "132 267 299", "it_and_its_neighbours_Å": "P 0.00 0.00 1.68; Nb -1.43 1.01 -0.01; Nb 1.43 -1.01 0.00; Nb 1.32 1.86 0.12; Nb -1.32 -1.86 0.12"}}, "shallow": "No minimum was found that leaves the other atoms on their sites. DFT's starts there ended 2 on the face.", "deep": {"formation_energy_eV": {"from": "PH3 less 3/2 H2, in the gas", "rev-vdW-DF2": -0.18, "RPBE": 0.1, "BEEF-vdW": -0.11, "r²SCAN+rVV10": -0.38, "range": "0.48 eV, 249% of their mean size", "signs": "differ"}, "energy_over_that_on_the_face_eV": {"rev-vdW-DF2": 2.07, "RPBE": 2.0, "BEEF-vdW": 2.06, "r²SCAN+rVV10": 1.97, "range": "0.10 eV, 5% of their mean size", "signs": "agree"}, "in_rev-vdW-DF2": {"depth_Å": 3.25, "height_over_the_clean_face's_outermost_atoms_Å": -3.32, "nearest_neighbours_Å": {"Nb": [2.28, 2.3, 2.4, 2.4, 2.42, 2.42]}, "bader_charge_e": -1.41, "largest_move_of_a_film_atom_Å": 0.76, "strain_energy_of_the_film_without_its_guests_on_the_structures_mesh_eV": 2.53, "wavenumbers_cm-1": "382 385 505", "it_and_its_neighbours_Å": "P 0.00 0.00 -3.32; Nb -0.94 -1.33 -4.93; Nb 0.89 1.25 -1.61; Nb 2.09 0.01 -4.50; Nb -0.68 1.97 -4.50; Nb 0.71 -1.90 -2.00; Nb -2.02 0.04 -2.00"}}}, "barriers": {"rates": "By transition-state theory for one atom, at kT/h over the highest in free energy of the top and the two states, with no tunnelling or count of equivalent paths. Only that atom vibrates, harmonically and as in rev-vdW-DF2, with modes under 50 cm⁻¹ raised to that. At a top it has the two modes across its own motion.", "°C": [200, 300, 400], "from the face to the deep state": {"route": "PET-MAD's route has 5 saddles, of which DFT tried the highest 3.", "inward": {"barrier_eV": {"rev-vdW-DF2": 3.55, "RPBE": 3.43, "BEEF-vdW": 3.49, "r²SCAN+rVV10": 3.51, "range": "0.12 eV, 3% of their mean size"}, "rev-vdW-DF2_zero_point_change_to_the_top_eV": 0.01, "rev-vdW-DF2_prefactor_at_300_°C_per_s": "1.9e+12", "log10_rate_constant_per_s": {"rev-vdW-DF2": [-25.7, -19.1, -14.4], "RPBE": [-24.4, -18.0, -13.5], "BEEF-vdW": [-25.1, -18.6, -14.0], "r²SCAN+rVV10": [-25.2, -18.7, -14.1], "range": [1.3, 1.1, 0.9]}}, "outward": {"barrier_eV": {"rev-vdW-DF2": 1.48, "RPBE": 1.43, "BEEF-vdW": 1.43, "r²SCAN+rVV10": 1.53, "range": "0.10 eV, 7% of their mean size"}, "rev-vdW-DF2_zero_point_change_to_the_top_eV": -0.02, "rev-vdW-DF2_prefactor_at_300_°C_per_s": "7.1e+12", "log10_rate_constant_per_s": {"rev-vdW-DF2": [-2.7, 0.0, 1.9], "RPBE": [-2.2, 0.5, 2.3], "BEEF-vdW": [-2.2, 0.4, 2.3], "r²SCAN+rVV10": [-3.3, -0.4, 1.6], "range": [1.1, 0.9, 0.7]}}, "top_in_rev-vdW-DF2": {"depth_Å": 1.77, "height_over_the_clean_face's_outermost_atoms_Å": -1.72, "nearest_neighbours_Å": {"Nb": [2.27, 2.27, 2.34, 2.36, 2.48, 2.75]}, "bader_charge_e": -1.27, "largest_move_of_a_film_atom_Å": 0.68, "strain_energy_of_the_film_without_its_guests_on_the_structures_mesh_eV": 3.45, "wavenumbers_cm-1": "398 517", "it_and_its_neighbours_Å": "P 0.00 0.00 -1.72; Nb -1.69 1.42 -2.22; Nb 1.91 -1.12 -2.21; Nb 0.34 0.41 0.55; Nb -1.31 -1.88 -2.31; Nb 1.42 1.99 -2.10; Nb 0.09 0.12 -4.47"}, "minima_on_its_two_sides_in_rev-vdW-DF2": {"outer": {"is": "on the face", "depth_Å": -0.01, "eV_against_the_top_on_the_structures_mesh": -2.2}, "inner": {"is": "deep", "depth_Å": 2.28, "eV_against_the_top_on_the_structures_mesh": -0.36}}}}, "run_times": ["rev-vdW-DF2 single points on a crystal at several volumes in VASP (1 atoms): 382 s on 16 vCPUs (AMD EPYC).", "RPBE single points on a crystal at several volumes in VASP (1 atoms): 25 s on 16 vCPUs (Intel Xeon).", "BEEF-vdW single points on a crystal at several volumes in VASP (1 atoms): 380 s on 16 vCPUs (AMD EPYC).", "r²SCAN+rVV10 single points on a crystal at several volumes in VASP (1 atoms): 96 s on 16 vCPUs (AMD EPYC).", "a search with the learned potential PET-MAD, 5 runs (48 to 49 atoms): 18 to 524 s each on 16 vCPUs (AMD EPYC, Intel Xeon).", "rev-vdW-DF2 relaxation of a slab in VASP, with the learned potential PET-MAD choosing the steps, 8 runs (48 to 49 atoms): 1,000 to 3,828 s each on 16 vCPUs (AMD EPYC, Intel Xeon).", "rev-vdW-DF2 single point on a slab in VASP, with Bader's charges by critic2, 4 runs (48 to 49 atoms): 626 to 1,199 s each on 16 vCPUs (AMD EPYC).", "RPBE, BEEF-vdW and r²SCAN+rVV10 single points on a slab in VASP, 4 runs (48 to 49 atoms): 3,680 to 4,788 s each on 16 vCPUs (AMD EPYC, Intel Xeon).", "rev-vdW-DF2 test for spin in VASP (48 atoms): 1,740 s on 16 vCPUs (AMD EPYC).", "rev-vdW-DF2 test for spin, force constants of a guest, and single point without it in VASP, 3 runs (49 atoms): 3,410 to 4,719 s each on 16 vCPUs (AMD EPYC, Intel Xeon).", "rev-vdW-DF2 search for a saddle in VASP, with the learned potential PET-MAD choosing the steps, 3 runs (49 atoms): 2,652 to 3,145 s each on 16 vCPUs (AMD EPYC).", "rev-vdW-DF2 relaxations from a saddle's two sides in VASP, with the learned potential PET-MAD choosing the steps (49 atoms): 5,944 s on 16 vCPUs (AMD EPYC).", "rev-vdW-DF2 band between two minima in VASP, with the learned potential PET-MAD choosing the steps (49 atoms): 15,208 s on 32 vCPUs (AMD EPYC).", "rev-vdW-DF2 relaxation of a molecule, and its single points in four functionals, in VASP, 2 runs (2 to 4 atoms): 132 to 197 s each on 16 vCPUs (AMD EPYC)."]}